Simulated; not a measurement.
{"formula": "Li3Sc2PuSe6", "space_group": "C2/m", "property": "relaxed structure and formation energy", "method": {"name": "r²SCAN", "program": "dft", "known_error": "On compounds of Pa to Cm in our tests, with or without rVV10, it missed over 50 measured formation enthalpies by 0.07 to 0.08 eV per atom and 147 volumes by 2.2% on average."}, "notes": ["A learned potential took the relaxation's first steps, and DFT finished it. No distortion of lower symmetry was looked for, except any that an order of spins or orbitals brings, so the crystal may be unstable against one.", "The values with spin–orbit coupling rest on a further run, with no atom moved and the spins started along c. All the others leave it out. With Pa to Cm we haven't tested the coupling's effect on the formation energy against measurement, and it can differ much between functionals and between programs.", "The hull is built from a list of measured and predicted phases of these elements, in the same method. Most of those were relaxed by a learned potential and then loosely by DFT, which in a few left the potential's cell as it was.", "In our tests the cohesive energies of 22 transition metals missed by 0.4 eV per atom on average, and a compound carries its elements' errors in proportion.", "In our tests the cohesive energies of Th to Cm missed by up to 1 eV per atom.", "The density takes Pu's mass number as 244.", "A label such as Li1 counts that element's sites, in the structure's order.", "Our list of phases has no other structure of this formula, so none was compared.", "A partly filled 5f shell has several states in r²SCAN, and a calculation can end in one that is up to 0.1 eV per atom above the lowest, with another gap and another ranking of the magnetic orders.", "The moments on plutonium are the spins alone, without the orbital moment, which opposes the spin and is usually as large or larger. The real moments on plutonium, and their order, may be quite different, or they may vanish. With five 5f electrons plutonium's real moment is about 1 μB at most, and with six it is zero, so a larger spin here doesn't mean a larger real moment.", "Plutonium has no stable isotope, so this crystal is radioactive.", "With spin–orbit coupling a gap in r²SCAN is usually too narrow, so it needn't be nearer the real one than the gap without.", "r²SCAN can choose the wrong magnetic order, or give one to a crystal that really has none."], "caution": "Some of these results are doubtful; see the notes after them.", "values": {"formation_energy_eV_per_atom": -1.797, "energy_above_hull_meV_per_atom": 10, "cohesive_energy_eV_per_atom": 4.4, "band_gap_eV": 0.96, "gap_is_direct": false, "least_direct_gap_eV": 0.97, "density_g_per_cm3": 5.23, "volume_Å3_per_atom": 21.91, "magnetic_order": "antiferromagnetic", "kind_of_order_is_decided_in_this_method": false, "net_moment_μB_per_formula_unit": 0.0, "formation_energy_with_spin_orbit_eV_per_atom": -1.789, "band_gap_with_spin_orbit_eV": 0.76, "dimensions_of_bonding": 3, "is_polar": false, "nearest_neighbours_Å": {"Li–Se": 2.71, "Sc–Se": 2.72, "Pu–Se": 2.88}, "neighbours": {"Li1": "6 Se (2 at 2.71 and 4 at 2.88 Å) [LiSe₆ octahedron, angles 86 to 94°]", "Li2": "6 Se (2 at 2.72, 2 at 2.86 and 2 at 2.87 Å) [LiSe₆ octahedron, angles 87 to 94°]", "Sc": "6 Se (2 at 2.72, 2 at 2.73 and 2 at 2.74 Å) [ScSe₆ octahedron, angles 87 to 93°]", "Pu": "6 Se (4 at 2.88 and 2 at 2.89 Å) [PuSe₆ octahedron, angles 86 to 94°]", "Se1": "3 Li (1 at 2.71 and 2 at 2.86 Å), 2 Sc at 2.74 Å and 1 Pu at 2.89 Å", "Se2": "3 Li (1 at 2.72, 1 at 2.87 and 1 at 2.88 Å), 2 Sc at 2.72 and 2.73 Å and 1 Pu at 2.88 Å"}, "shortest_distances_of_other_pairs_Å": {"Li–Sc": 3.93, "Li–Pu": 3.93, "Sc–Sc": 3.96, "Li–Li": 3.96, "Sc–Pu": 3.97}, "lowest_mixture_of_other_formulas": [{"formula": "LiScSe2", "space_group": "R-3m", "share_of_atoms": 0.667, "formation_energy_eV_per_atom": -1.831, "structure_is_by_analogy": true}, {"formula": "Pu2Se3", "space_group": "Pnma", "share_of_atoms": 0.208, "formation_energy_eV_per_atom": -1.955, "structure_is_from": "the Materials Project"}, {"formula": "Li2Se", "space_group": "Fm-3m", "share_of_atoms": 0.125, "formation_energy_eV_per_atom": -1.429, "structure_is_from": "the Materials Project"}], "energy_above_that_mixture_meV_per_atom": 10}, "structure": {"cell": {"a": 6.861, "b": 11.95, "c": 6.816, "beta": 109.77}, "sites": [["Li", "2a", 0, 0, 0], ["Li", "4g", 0, 0.3336, 0], ["Sc", "4h", 0, 0.1669, 0.5], ["Pu", "2d", 0, 0.5, 0.5], ["Se", "4i", 0.2314, 0, 0.7469], ["Se", "8j", 0.2431, 0.1759, 0.2555]], "relaxed_in": "r²SCAN", "before_relaxation": {"source": "a calculated one from the Alexandria database", "space_group": "C2/m", "cell": {"a": 6.864, "b": 11.893, "c": 6.813, "beta": 109.65}, "sites": [["Li", "2a", 0, 0, 0], ["Li", "4g", 0, 0.3342, 0], ["Sc", "4h", 0, 0.1668, 0.5], ["Pu", "2d", 0, 0.5, 0.5], ["Se", "4i", 0.2342, 0, 0.7481], ["Se", "8j", 0.2435, 0.1742, 0.2536]]}}, "notes_on_the_results": {"notes": ["Through its 6 Se, each Li shares edges with 6 Li, 4 Sc and 2 Pu, and corners with 4 Sc and 2 Pu. Through its 6 Se, Sc shares edges with 6 Li, 3 Sc and 3 Pu, and corners with 6 Li. Through its 6 Se, Pu shares edges with 6 Li and 6 Sc, and corners with 6 Li.", "The formation energy is relative to bcc Li, hcp Sc (ferromagnetic in r²SCAN, unlike the real metal; the moments lower that metal by about 40 meV per Sc atom), distorted δ-Pu (not its usual form, antiferromagnetic in r²SCAN, unlike the real metal) and trigonal Se.", "The magnetic order is undecided, since the lowest states are too close to rank with confidence.", "The gap depends on the order: in r²SCAN and on the same k-points, another state, with a net moment of 5.0 μB per formula unit, has a gap that is 0.14 eV narrower.", "Its gap is called direct or indirect in the zone of the magnetic cell, which is twice as large as the crystal's primitive cell and folds its bands. r²SCAN puts the filled 5f levels of plutonium too high and the empty ones too low, so the real gap may be much wider than r²SCAN's.", "Its band edges weren't searched for again with spin–orbit coupling, so its gap with that may be too wide."]}, "run_times": {"relaxation_and_ground_state": ["The learned potential PET-OMat, first guess at the structure, which DFT may not use (12 atoms): 10 s on 4 vCPUs (AMD EPYC).", "r²SCAN single point, 4 runs (12 atoms, spin-polarised): from 91 s (36 k-points) to 2.0 min (60 k-points, light settings) on 4 vCPUs (Intel Xeon), summing to 7.3 min.", "r²SCAN single point, 10 runs (spin-polarised): from 29 s (24 atoms, 32 k-points, light settings) to 4.0 min (24 atoms, 96 k-points) on 16 vCPUs, summing to 12 min.", "r²SCAN relaxation, 2 runs (spin-polarised): 52 s (12 atoms, 80 k-points, 6 steps) and 2.1 min (24 atoms, 40 k-points, 5 steps) on 16 vCPUs (AMD EPYC).", "r²SCAN single point with band energies, 3 runs (24 atoms, spin-polarised): from 2.5 min (32 k-points, bands at 12 k-points) to 18 min (96 k-points, bands at 155 k-points) on 16 vCPUs, summing to 27 min.", "r²SCAN+SOC single point with band energies (24 atoms, 32 k-points, bands at 12 k-points): 56 min on 32 vCPUs (Intel Xeon).", "Together these used 41 vCPU-hours."]}}